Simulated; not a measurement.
{"formula": "CaCoGa6", "space_group": "P4/mmm", "property": "Bader charges", "method": {"name": "r²SCAN, with Bader's analysis of the density", "program": "our DFT code", "known_error": "In our tests on over 100 crystals, our DFT code's and VASP's mean charges of an element differed by 0.01 e in the median, and by about 0.3 e at most, in perchlorates, where our DFT code's match a calculation with all the electrons."}, "notes": ["Sites are numbered by element in the order of the structure's list, and are given only where an element's atoms differ by 0.05 e or more.", "A Bader charge is not an oxidation state: in a salt it's usually smaller, and in an alloy it also counts how the atoms share the space.", "Our own script averages the atoms' charges, and gives any maximum of the density on a bond between two like atoms of a non-metal or metalloid to those atoms.", "Electrons between the atoms, as in an electride, count as an atom's unless the density has a maximum there.", "The remaining notes are on the crystal's structure and ground state.", "r²SCAN puts the magnetic metals Cr, Fe and Co too low in energy beside many of their compounds, so one that has been made can seem unstable, most of all where that element is among its competing phases."], "structure": {"cell": {"a": 4.118, "c": 8.288}, "sites": [["Ca", "1a", 0, 0, 0], ["Co", "1b", 0, 0, 0.5], ["Ga", "2h", 0.5, 0.5, 0.1464], ["Ga", "4i", 0, 0.5, 0.3406]], "relaxed_in": "r²SCAN", "starting_structure": "a calculated one from the Alexandria database"}, "values": {"mean_charges_e": {"Ca": 1.37, "Co": -0.58, "Ga": -0.13}, "charges_of_unlike_sites_e": {"Ga1": -0.61, "Ga2": 0.11}, "mean_basin_volumes_Å3": {"Ca": 14.3, "Co": 14.4, "Ga": 18.6}}, "ground_state": {"method": "r²SCAN", "program": "our DFT code", "energy_above_hull_meV_per_atom": 33, "magnetic_order": "none"}, "run_times": {"this_property": ["Our DFT code, r²SCAN single point with Bader charges (8 atoms, 576 k-points): 30 s on 4 vCPUs (AMD EPYC)."]}}